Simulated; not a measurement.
{"what": "The passage of one In atom through monolayer 1H-WSe₂ with one Se vacancy in the upper face.", "series": ["Metals through monolayer 1H-WSe₂ with one Se vacancy in the upper face (the metal changes)", "In through openings in monolayer 1H-WSe₂ (the opening changes)", "In through sheets with one chalcogen vacancy in the upper face (the sheet changes)"], "method": "Plane-wave PAW DFT in our DFT code, with a smooth cutoff about 450 eV, Gaussian smearing of 0.01 eV, a dipole correction and a search for lower electronic states at each minimum and top. Structures, and every value that names no other method, are from r²SCAN+rVV10 on Γ alone, at its own lattice constant. The values of HSE06+rVV10, rev-vdW-DF2, RPBE are single points at those structures, and not their own minima or saddles. HSE06's rVV10 has our DFT code's own fitted damping. RPBE has no dispersion. Each value under energies includes the change that r²SCAN+rVV10 gave on a Γ-centred 3×3 k-mesh. The periodic cell is neutral, with one guest, and the sheet free-standing, with no substrate, metal film or field. Energies are static, with no zero-point or thermal terms, and with collinear spin and no spin–orbit coupling.", "search": "The learned potential PET-MAD-S 1.6 proposed the structures: it dropped the atom on up to ten spots of each face (or of one, where they're alike) and put it at 16 random places in the sheet, all within 2.5 Å of the defect's middle, and relaxed 9 ways through, of which 2 had their minima relaxed in DFT. The minima and tops given here were then relaxed in r²SCAN+rVV10, with every atom free and the cell fixed, the tops by a climbing elastic band. The atom was also dropped into the widest channel in r²SCAN+rVV10 itself. The path is the lowest over all those hops, which may be joined through copies by symmetry. Hops that looked far lower than the highest weren't climbed. No path was tried on which the atom stays behind in place of one of the sheet's, so a lower route may exist.", "lab_check": "The barriers are unchecked, as we found no measured one for a metal's passage through a known opening. Against related measurements, mostly on supported sheets or bulk crystals, r²SCAN+rVV10 missed two of our marks. Taking a top under the free atom's energy plus 0.3 eV as passable, it gave 4 of 5 reported outcomes (3 of them inferred with DFT's help), but not the only one that was blocked, Au at bilayer silica. For K on graphene it gave a binding 46% (0.46 eV) stronger, and a height just over 7% lower, than those on graphite, against marks of 25% and 7%. It met our marks on 6 bond lengths in graphene's holes (1.2% off on average; 4 are EXAFS fits of N-doped carbon powders) and on adatoms' sites and magnetism (5 of 6 right, but not Co's site).", "known_errors": "The search can miss a lower path or minimum. A second one, with other random starts and twice the effort, moved 5 of 58 random cases' barriers by over 0.1 eV: one down by 0.4 eV (53%), and four up by 8 to 14%. Another learned potential led DFT to a barrier over 0.1 eV lower in 2 of 27 (by 4 to 5%), and to such a deeper minimum in 1 of 28 (by 7% of its binding). Cells about twice as large moved 10 barriers by 0.05 eV on average (1.5% of their mean, but 45% of the smallest), and their binding energies by up to 7%, though the cases that depend most on the k-mesh weren't among them. In 4 cases VASP, on the same structures, differed by up to 0.02 eV in the barrier (at most 8%) and up to 0.13 eV in the binding energy (29% of that one).", "definitions": "A minimum counts if the guest has pulled none of the sheet's atoms from its place and lies within 3.3 Å of the defect's axis, or else only where no other was found. A landing is the lowest such one that an atom dropped from that side relaxed into, which can lie within the sheet, or at which the proposed paths stopped at over 2.2 Å from the middle on that side, if the way from there has the same top. A barrier is the path's top over that landing, so it leaves out the energy to get away again afterwards. The binding energy is the free atom's and the empty sheet's, less that of the deepest minimum that counts, which needn't lie on the path. A height is over the sheet's middle plane, as that lies about the atom. The solid metal is tetragonal In.", "empty_sheet": {"cell": "W27Se53", "unstrained_lattice_constant_A": 3.299, "faces_are_alike": false, "widest_straight_channel_radius_to_the_nuclei_A": 1.81, "cell_moment_muB": {"r²SCAN+rVV10": 0.0, "HSE06+rVV10": 0.0, "rev-vdW-DF2": 0.0, "RPBE": 0.0}, "highest_filled_and_lowest_empty_level_from_the_upper_vacuum_eV": {"r²SCAN+rVV10": [-5.37, -4.03], "HSE06+rVV10": [-5.6, -3.85]}, "about": "This is the lowest form that was found from starts near the plain cut. One whose atoms have hopped to other sites could be lower.", "largest_move_as_the_opening_relaxed_A": 0.21}, "free_atom_moment_muB": {"r²SCAN+rVV10": 1.0, "HSE06+rVV10": 1.0, "rev-vdW-DF2": 1.0, "RPBE": 1.0}, "energies": {"barrier_from_above_eV": {"r²SCAN+rVV10": 6.06, "HSE06+rVV10": 6.12, "rev-vdW-DF2": 6.09, "RPBE": 6.15}, "barrier_from_below_eV": {"r²SCAN+rVV10": 5.25, "HSE06+rVV10": 5.22, "rev-vdW-DF2": 5.3, "RPBE": 5.5}, "binding_energy_eV": {"r²SCAN+rVV10": 2.31, "HSE06+rVV10": 2.5, "rev-vdW-DF2": 2.13, "RPBE": 1.44}, "top_over_the_free_atom_eV": {"r²SCAN+rVV10": 3.76, "HSE06+rVV10": 3.62, "rev-vdW-DF2": 3.96, "RPBE": 4.72}, "deepest_minimum_over_the_solid_metal_eV": {"r²SCAN+rVV10": 0.34}, "top_over_the_solid_metal_eV": {"r²SCAN+rVV10": 6.4}, "deepest_minimum_over_an_adatom_on_the_perfect_sheet_eV": {"r²SCAN+rVV10": -1.39, "HSE06+rVV10": -1.57, "rev-vdW-DF2": -1.2, "RPBE": -1.05}, "top_over_an_adatom_on_the_perfect_sheet_eV": {"r²SCAN+rVV10": 4.67, "HSE06+rVV10": 4.54, "rev-vdW-DF2": 4.89, "RPBE": 5.11}}, "agreement": {"barrier_from_above": "The 4 functionals span 0.09 eV (1% of r²SCAN+rVV10's value), and agree on the sign.", "binding_energy": "The 4 functionals span 1.06 eV (46% of r²SCAN+rVV10's value), and agree on the sign.", "top_over_the_free_atom": "The 4 functionals span 1.10 eV (29% of r²SCAN+rVV10's value), and agree on the sign."}, "rates": {"about": "log₁₀ of the passages a second of an atom at the upper landing, by Arrhenius's law with an assumed, and not calculated, attempt frequency of 10¹³ per second. It leaves out getting away on the far side, and the atom's leaving by easier ways.", "at_100_C": {"r²SCAN+rVV10": -68.8, "HSE06+rVV10": -69.7, "rev-vdW-DF2": -69.3, "RPBE": -70.1, "spread_in_decades": 1.2}, "at_400_C": {"r²SCAN+rVV10": -32.4, "HSE06+rVV10": -32.8, "rev-vdW-DF2": -32.6, "RPBE": -33.0, "spread_in_decades": 0.7}}, "landing_from_above": {"height_A": 2.83, "nearest_neighbours_A": {"W": [3.31, 3.35, 3.35]}, "guest_hirshfeld_moment_muB": 0.05, "guest_bader_charge_e": 0.45, "largest_move_of_a_sheet_atom_A": 0.1, "cell_moment_muB": {"r²SCAN+rVV10": 1.0, "HSE06+rVV10": 1.0, "rev-vdW-DF2": 1.0, "RPBE": 1.0}, "highest_filled_and_lowest_empty_level_from_the_upper_vacuum_eV": {"r²SCAN+rVV10": [-4.69, -4.11], "HSE06+rVV10": [-4.94, -3.95]}}, "landing_from_below": {"height_A": -3.9, "nearest_neighbours_A": {"Se": [2.94, 2.94, 3.0]}, "guest_hirshfeld_moment_muB": 0.01, "guest_bader_charge_e": 0.66, "largest_move_of_a_sheet_atom_A": 0.12, "cell_moment_muB": {"r²SCAN+rVV10": 1.0, "HSE06+rVV10": 1.0, "rev-vdW-DF2": 1.0, "RPBE": 1.0}, "highest_filled_and_lowest_empty_level_from_the_upper_vacuum_eV": {"r²SCAN+rVV10": [-4.54, -3.93], "HSE06+rVV10": [-4.82, -3.77]}}, "top_of_the_path": {"height_A": -1.48, "nearest_neighbours_A": {"Se": [2.36], "W": [2.52, 2.94, 2.97]}, "guest_hirshfeld_moment_muB": 0.04, "guest_bader_charge_e": 0.59, "sheet_bonds_opened": ["Se–W from 2.50 to 4.85 Å"], "largest_move_of_a_sheet_atom_A": 1.46, "cell_moment_muB": {"r²SCAN+rVV10": 1.0, "HSE06+rVV10": 1.0, "rev-vdW-DF2": 1.0, "RPBE": 1.0}, "highest_filled_and_lowest_empty_level_from_the_upper_vacuum_eV": {"r²SCAN+rVV10": [-4.82, -4.53], "HSE06+rVV10": [-5.07, -4.37]}, "energy_of_bending_the_sheet_alone_eV": 7.03}, "path": {"about": "From above to below, in r²SCAN+rVV10, without the finer mesh. Energies count from the landing from above, and the images' include the smearing's entropy.", "steps": [{"minimum_eV": 0.0, "height_A": 2.83, "nearest_neighbours_A": {"W": [3.31, 3.35, 3.35]}}, {"hop": "climbed", "top_eV": 6.0, "images_height_A": [2.83, 2.52, 1.53, 0.63, -0.41, -1.48, -2.21, -2.38, -2.44], "images_eV": [0.0, 2.89, 3.33, 3.58, 4.56, 6.0, 4.74, 2.72, 2.38], "images_cell_moment_muB": [1.0, 1.0, 1.0, 1.0, 1.0, 1.0, 1.0, 1.0, 1.0]}, {"minimum_eV": 2.38, "height_A": -2.44, "nearest_neighbours_A": {"Se": [2.34], "W": [2.9, 2.97, 2.97]}}, {"hop": "climbed", "top_eV": 3.59, "images_height_A": [-2.44, -2.44, -3.02, -3.91, -4.18, -4.37, -4.37, -4.13, -3.9], "images_eV": [2.38, 2.42, 3.23, 3.57, 3.58, 3.59, 3.25, 1.96, 0.82], "images_cell_moment_muB": [1.0, 1.0, 1.0, 1.0, 1.0, 1.0, 1.0, 1.0, 1.0]}, {"minimum_eV": 0.82, "height_A": -3.9, "nearest_neighbours_A": {"Se": [2.94, 2.94, 3.0]}}], "crosses_this_far_from_the_axis_A": 1.0, "higher_paths_tops_eV": [6.14]}, "structures": {"about": "Cartesian positions in Å, from r²SCAN+rVV10, of the guest and of 24 of the sheet's atoms about its way.", "cell": [[14.846, 8.572, 0.0], [-14.846, 8.572, 0.0], [0.0, 0.0, 17.0]], "empty": ["W 3.27 -1.89 -0.04", "W 1.53 0.88 -0.10", "Se 3.18 0.00 1.62", "Se 3.28 0.02 -1.70", "W 4.92 0.96 0.00", "W -1.53 0.88 -0.10", "Se 0.00 0.00 -1.87", "Se -1.59 2.75 1.62", "Se -1.66 2.83 -1.70", "W 0.00 3.77 -0.04", "Se 1.59 2.75 1.62", "Se 1.66 2.83 -1.70", "W -1.63 -4.74 0.00", "Se 0.00 -5.69 1.68", "W -3.27 -1.89 -0.04", "Se -1.59 -2.75 1.62", "Se -1.62 -2.85 -1.70", "W 1.63 -4.74 0.00", "W 0.00 -1.77 -0.10", "Se 1.59 -2.75 1.62", "Se 1.62 -2.85 -1.70", "W -4.92 0.96 0.00", "Se -3.18 0.00 1.62", "Se -3.28 0.02 -1.70"], "landing_from_above": ["In -0.04 -0.03 2.71", "W 3.27 -1.91 -0.03", "W 1.51 0.87 -0.06", "Se 3.19 -0.02 1.63", "Se 3.27 0.02 -1.68", "W 4.92 0.95 0.02", "W -1.56 0.98 -0.10", "Se -0.02 -0.01 -1.82", "Se -1.62 2.81 1.64", "Se -1.67 2.88 -1.72", "W -0.02 3.79 -0.03", "Se 1.58 2.77 1.63", "Se 1.65 2.82 -1.68", "W -1.63 -4.75 0.00", "Se 0.01 -5.70 1.67", "W -3.26 -1.88 -0.02", "Se -1.57 -2.78 1.62", "Se -1.64 -2.86 -1.70", "W 1.65 -4.75 -0.01", "W 0.06 -1.84 -0.10", "Se 1.63 -2.81 1.64", "Se 1.66 -2.88 -1.72", "W -4.93 0.96 0.00", "Se -3.19 0.03 1.62", "Se -3.29 0.01 -1.70"], "landing_from_below": ["In -0.05 -1.99 -4.00", "W 3.30 -1.89 -0.05", "W 1.56 0.82 -0.09", "Se 3.19 -0.02 1.63", "Se 3.31 0.03 -1.71", "W 4.93 0.95 0.01", "W -1.62 0.93 -0.16", "Se -0.02 0.06 -1.88", "Se -1.61 2.75 1.61", "Se -1.67 2.89 -1.73", "W -0.01 3.77 -0.03", "Se 1.58 2.71 1.61", "Se 1.66 2.82 -1.68", "W -1.63 -4.75 0.00", "Se 0.00 -5.69 1.68", "W -3.29 -1.85 -0.04", "Se -1.55 -2.72 1.57", "Se -1.65 -2.86 -1.68", "W 1.64 -4.75 0.00", "W 0.10 -1.76 -0.13", "Se 1.62 -2.75 1.62", "Se 1.68 -2.88 -1.72", "W -4.94 0.96 -0.01", "Se -3.20 0.03 1.61", "Se -3.35 0.02 -1.74"], "top_of_the_path": ["In -0.04 -1.01 -1.73", "W 3.27 -1.96 -0.05", "W 1.44 1.21 -0.43", "Se 2.91 0.07 1.40", "Se 3.25 -0.01 -1.78", "W 4.85 0.93 -0.03", "W -1.40 1.24 -0.42", "Se 0.02 1.04 -2.90", "Se -1.53 2.84 1.50", "Se -1.76 3.19 -1.87", "W 0.00 3.95 -0.17", "Se 1.53 2.83 1.47", "Se 1.76 3.19 -1.85", "W -1.85 -4.86 0.07", "Se 0.00 -5.71 1.70", "W -3.33 -1.98 -0.04", "Se -1.75 -2.92 1.72", "Se -1.94 -3.11 -1.77", "W 1.88 -4.86 0.09", "W 0.02 -2.88 -0.04", "Se 1.73 -2.89 1.74", "Se 1.91 -3.14 -1.80", "W -4.85 0.94 -0.02", "Se -2.91 0.06 1.40", "Se -3.23 -0.02 -1.76"]}, "run_times": ["relaxation with r²SCAN+rVV10 in our DFT code (3 atoms): 8 s on 8 vCPUs (AMD EPYC).", "starting structures, relaxed by the learned potential PET-MAD-S 1.6 (80 atoms): 46 s on 4 vCPUs (AMD EPYC).", "r²SCAN+rVV10 relaxations in our DFT code, with searches for lower electronic states, 22 runs (80 to 81 atoms): 137 to 538 s each on 16 vCPUs (AMD EPYC).", "a search for resting places and paths, by the learned potential PET-MAD-S 1.6 (81 atoms): 1,716 s on 8 vCPUs (AMD EPYC).", "r²SCAN+rVV10 climbing elastic band in our DFT code, with a search for lower electronic states at its top, 3 runs (81 atoms): 2,505 to 6,283 s each on 16 vCPUs (AMD EPYC).", "single points in our DFT code, with searches for lower electronic states, by r²SCAN+rVV10, rev-vdW-DF2, RPBE, 5 runs (1 to 81 atoms): 237 to 806 s each on 16 vCPUs (AMD EPYC).", "HSE06+rVV10 single point in our DFT code, started from r²SCAN+rVV10's, with searches for lower electronic states, 3 runs (81 atoms): 34 to 61 s each on one H200.", "single points in our DFT code, with searches for lower electronic states, by r²SCAN+rVV10 (80 atoms): 283 s on 16 vCPUs (AMD EPYC).", "HSE06+rVV10 single point in our DFT code, started from r²SCAN+rVV10's, with searches for lower electronic states, 2 runs (1 to 80 atoms): 30 to 42 s each on one H100.", "r²SCAN+rVV10 relaxation of the solid metal in our DFT code (1 atoms): 17 s on 8 vCPUs (AMD EPYC)."]}